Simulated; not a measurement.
{"formula": "EuIrSi3", "space_group": "I4mm", "property": "magnetic ordering temperature, exchange couplings and magnons", "method": {"name": "r²SCAN+U (U = 5.4 eV on Eu) linear response, with a classical Monte Carlo", "program": "The DFT code and UppASD 6.0.2"}, "notes": ["The spins are turned slightly, with all the electrons free to relax, and the energy is mapped on E = −Σ J e·e over pairs of unit vectors, so a positive J favours parallel spins.", "The Curie–Weiss temperature is much rougher than an ordering temperature, and can have the wrong sign where couplings compete.", "A coupling's neighbours are the number of such pairs that an atom of its first site has, on average.", "The values leave out spin–orbit coupling.", "The remaining notes are on the crystal's structure and ground state.", "r²SCAN puts Eu's filled 4f levels too high, which narrows the gap of a compound of divalent Eu or closes it, and its volume can be 5% too small. It also binds trivalent Eu too weakly, by about 0.6 eV for each Eu atom beyond its usual error, in our test against measurement.", "r²SCAN can choose the wrong magnetic order in a metal."], "caution": "Some of these results are doubtful; see the notes after them.", "values": {"neel_temperature_K": 35, "mean_field_temperature_K": 38, "curie_weiss_temperature_K": -19, "model_keeps_the_order": true, "magnon_bandwidth_meV": 3.5, "fastest_magnon_speed_km_per_s": 2.6, "slowest_magnon_speed_km_per_s": 1.4, "mean_spins_with_what_they_induce_μB": {"Eu": 6.91}, "chief_couplings": [{"pair": "Eu–Eu", "distance_Å": 4.22, "neighbours": 4, "spins": "parallel", "J_meV": -0.13}, {"pair": "Eu–Eu", "distance_Å": 5.77, "neighbours": 8, "spins": "opposed", "J_meV": -0.28}, {"pair": "Eu–Eu", "distance_Å": 5.97, "neighbours": 4, "spins": "parallel", "J_meV": 0.09}, {"pair": "Eu–Eu", "distance_Å": 8.3, "neighbours": 16, "spins": "opposed", "J_meV": -0.34}, {"pair": "Eu–Eu", "distance_Å": 9.45, "neighbours": 8, "spins": "parallel", "J_meV": -0.09}, {"pair": "Eu–Eu", "distance_Å": 9.86, "neighbours": 2, "spins": "parallel", "J_meV": 0.36}]}, "measured": ["The measured magnetic order of its Eu atoms is antiferromagnetic, in a commensurate pattern, at 4.2 K, by magnetisation and Mössbauer spectroscopy, on a polycrystal (Maurya et al., arXiv:1502.00285, 2015).", "The measured Néel temperature of its Eu atoms is 51.8 K, by heat capacity, on a polycrystal (Maurya et al., arXiv:1502.00285, 2015).", "The measured Weiss temperature is −17 K, from the magnetic susceptibility, on a polycrystal (Maurya et al., arXiv:1502.00285, 2015).", "A real order can be non-collinear, or repeat over a longer distance than any of the few arrangements that are calculated.", "A measured Weiss temperature is the intercept of a fit, and depends on the range that is fitted and on the crystal field as well as on the exchange.", "Measured: Curie-Weiss temperature -17 K (for Eu, from the magnetic susceptibility, on a polycrystal)."], "structure": {"cell": {"a": 4.224, "c": 9.862}, "sites": [["Eu", "2a", 0, 0, 0], ["Ir", "2a", 0, 0, 0.3468], ["Si", "2a", 0, 0, 0.586], ["Si", "4b", 0, 0.5, 0.2379]], "relaxed_in": "r²SCAN", "starting_structure": "a calculated one from the Materials Project"}, "ground_state": {"method": "r²SCAN", "program": "dft", "energy_above_hull_meV_per_atom": 0, "magnetic_order": "antiferromagnetic"}, "notes_on_the_results": {"notes": ["Europium's couplings are weak, so they can be sensitive to the PAW data, to the U, and to the orbitals on which that acts, which here are orthogonalised pseudo-atomic ones.", "In this calculation it is a metal.", "All of one atom's couplings add up to: Eu +9.71 meV. In such a sum each counts as positive where it favours this order. The model fades them out between 12 and 24 Å, and each sum is of the faded ones, though the chief couplings are given whole. In the model, parallel spins lie 7.4 meV per spin above this order, with the structure held.", "In the model this order is stable against every small turn, so no spiral, canting or other order lies lower.", "The magnons are from linear spin-wave theory without anisotropy. The higher magnons would be broadened by the electrons' spin flips.", "The response is on a k-mesh of 486 points, with a smearing of 0.1 eV.", "A metal's distant couplings converge slowly. In our test on 142 metals of up to 16 atoms, by the force theorem, a k-mesh 1.5 times as fine, with the couplings faded out by 36 Å, changed the mean-field temperature by a median 1%. It changed those stiffnesses and magnon speeds that we would give as values by a median 3%, and one in ten by over 14%, and it reversed the order's stability against small turns in 9 of the metals.", "The remaining notes are on the crystal's structure and ground state.", "Spin–orbit coupling takes the ground state's density of states at the Fermi level from 0.45 to 0.57 per eV per atom."]}, "run_times": {"this_property": ["r²SCAN+U single point (10 atoms, 100 k-points, spin-polarised, light settings): 7 s on 4 vCPUs (AMD EPYC).", "r²SCAN+U single point with exchange couplings (10 atoms, 486 k-points, spin-polarised): 6.0 min on 16 vCPUs (Intel Xeon).", "UppASD, classical Heisenberg Monte Carlo temperature scan with the model's ground state and spin waves (2 spins and 664 couplings per cell, supercells of some thousands of spins): 4.7 min on 2 vCPUs (AMD EPYC).", "Together these used 1.8 vCPU-hours."]}}